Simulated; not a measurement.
{"formula": "C3H5LiO2", "space_group": "P2_1/c", "property": "electric field gradients and quadrupole couplings", "method": {"name": "r²SCAN+rVV10", "program": "dft", "known_error": "In our tests on 74 crystals, 83 quadrupole couplings of various elements lay typically 10% from the measured ones, and within 25% four times in five, though small ones can be far off."}, "notes": ["The gradients are for atoms at rest. Vzz is the tensor's principal value of largest size. A coupling is the size of eQVzz/h, for the isotope's tabulated quadrupole moment Q (Stone, IAEA, INDC(NDS)-0833, 2021). A site's number counts its element's sites in the structure's order.", "Our tests had no ²H. Where water or a CH₃, NH₃ or NH₄ group turns, a measured coupling is an average, and can be far smaller.", "The remaining notes are on the crystal's structure and ground state.", "The gap in r²SCAN+rVV10 is typically 20 to 30% too narrow, by our tests."], "values": {"sites": {"Li": {"Vzz_1e21_V_per_m2": 0.086, "asymmetry": 0.45, "Vzz_axis": "at 75° to its shortest bond (to O)", "isotope": "7Li", "quadrupole_coupling_size_MHz": 0.083, "highest_NQR_line_MHz": 0.043}, "H1": {"Vzz_1e21_V_per_m2": 2.65, "asymmetry": 0.03, "isotope": "2H", "quadrupole_coupling_size_MHz": 0.183, "highest_NQR_line_MHz": 0.139}, "H2": {"Vzz_1e21_V_per_m2": 2.84, "asymmetry": 0.03, "isotope": "2H", "quadrupole_coupling_size_MHz": 0.196, "highest_NQR_line_MHz": 0.149}, "H3": {"Vzz_1e21_V_per_m2": 2.77, "asymmetry": 0.04, "isotope": "2H", "quadrupole_coupling_size_MHz": 0.191, "highest_NQR_line_MHz": 0.146}, "H4": {"Vzz_1e21_V_per_m2": 2.81, "asymmetry": 0.03, "isotope": "2H", "quadrupole_coupling_size_MHz": 0.194, "highest_NQR_line_MHz": 0.147}, "H5": {"Vzz_1e21_V_per_m2": 2.82, "asymmetry": 0.02, "isotope": "2H", "quadrupole_coupling_size_MHz": 0.195, "highest_NQR_line_MHz": 0.147}, "C1": {"Vzz_1e21_V_per_m2": 4.49, "asymmetry": 0.43}, "C2": {"Vzz_1e21_V_per_m2": 0.67, "asymmetry": 0.56}, "C3": {"Vzz_1e21_V_per_m2": 0.66, "asymmetry": 0.34}, "O1": {"Vzz_1e21_V_per_m2": -12.8, "asymmetry": 0.66, "isotope": "17O", "quadrupole_coupling_size_MHz": 7.9, "highest_NQR_line_MHz": 2.21}, "O2": {"Vzz_1e21_V_per_m2": -13.5, "asymmetry": 0.51, "isotope": "17O", "quadrupole_coupling_size_MHz": 8.37, "highest_NQR_line_MHz": 2.4}}}, "structure": {"cell": {"a": 9.455, "b": 4.931, "c": 8.365, "beta": 93.25}, "sites": [["Li", "4e", 0.0061, 0.1001, 0.3553], ["H", "4e", 0.2147, 0.1639, 0.133], ["H", "4e", 0.3188, 0.7027, 0.2007], ["H", "4e", 0.3194, 0.1903, 0.9696], ["H", "4e", 0.4268, 0.7276, 0.0368], ["H", "4e", 0.4525, 0.5453, 0.6997], ["C", "4e", 0.1512, 0.5932, 0.4413], ["C", "4e", 0.2675, 0.0424, 0.0439], ["C", "4e", 0.3725, 0.6541, 0.6254], ["O", "4e", 0.0868, 0.0472, 0.833], ["O", "4e", 0.1214, 0.6624, 0.9678]], "relaxed_in": "r²SCAN+rVV10", "starting_structure": "a measured one from the Crystallography Open Database"}, "ground_state": {"method": "r²SCAN+rVV10", "program": "dft", "energy_above_hull_meV_per_atom": 58, "magnetic_order": "none"}, "notes_on_the_results": {"notes": ["The remaining notes are on the crystal's structure and ground state.", "Its volume ends 5% smaller than in the measured structure from which it began. The calculation leaves out thermal and zero-point expansion."]}, "run_times": {"this_property": ["r²SCAN+rVV10 single point with electric field gradients (44 atoms, 96 k-points): 11 s on 16 vCPUs (AMD EPYC)."]}}